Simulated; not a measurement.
{"formula": "Ni6PdPt12", "space_group": "R-3", "property": "orbital make-up of the electronic states", "method": {"name": "r²SCAN, with Löwdin's projections of the states", "program": "our DFT code", "known_error": "In our tests on 61 crystals, our DFT code and VASP agreed within 0.05 eV on a centre and 1 point on a share nine times in ten, but another choice of orbitals often changes a share by 10 to 60% of itself, and typically moves a centre by 0.1 eV, or by 0.3 for an early metal's d and 0.7 for a metal's p."}, "notes": ["Our DFT code projects the states on free atoms' orbitals, made orthogonal by Löwdin's method, and our own script averages over energy, so counts and shares are approximate.", "A shell's centre is the mean energy of the middle 80% of its filled states, over all its element's atoms, and its marks are the means around their 10% and 90% points. Its count includes its share of the bonds, so a formally empty shell has one too.", "Energies are from the Fermi level, and states are counted down to −12 eV. A shell may have gaps between its marks, so its centre is a mean and needn't be a level. Weight in a distant band can pull a mark far out, and the centre too.", "Densities of states are of both spins, and are converged to about 5%, except beside narrow peaks and in dips. Those at the Fermi level are averaged over about 0.1 eV, so beside a steep edge they take in its tail.", "The rest of the states lies in shells that aren't named, such as most elements' outer s, or in no orbital, as between the atoms. Most metals' empty p shells aren't projected on, so their neighbours' counts and shares take in part of that weight.", "These states are calculated without spin–orbit coupling, which would split Pt 5d.", "The remaining notes are on the crystal's structure and ground state.", "r²SCAN can give a metal moments that are too large, or that the real one lacks, and can choose the wrong order."], "values": {"filled_shells": {"Ni 3d": {"electrons_per_atom": 8.7, "centre_eV": -2.15, "lower_mark_eV": -4.3, "upper_mark_eV": -0.6}, "Pd 4d": {"electrons_per_atom": 9.2, "centre_eV": -3.15, "lower_mark_eV": -6.0, "upper_mark_eV": -0.8}, "Pt 5d": {"electrons_per_atom": 9.0, "centre_eV": -3.55, "lower_mark_eV": -6.1, "upper_mark_eV": -0.8}}, "states_at_the_fermi_level_per_eV_per_atom": 1.1, "mean_states_per_eV_per_atom_in_ranges_from_the_fermi_level": {"−1.5 to 0 eV": 1.47, "−0.3 to 0 eV": 1.17, "0 to 0.3 eV": 0.92, "0 to 1.5 eV": 0.61}, "shares_at_the_fermi_level_percent": {"Pt 5d": 50, "Ni 3d": 40, "Pd 4d": 4, "the rest": 7}, "states_at_the_fermi_level_per_eV_per_atom_of_its_element": {"Ni 3d": 1.39, "Pd 4d": 0.83, "Pt 5d": 0.87}}, "structure": {"cell": {"a": 11.784, "c": 6.657}, "sites": [["Ni", "18f", 0.0343, 0.281, 0.3331], ["Pd", "3a", 0, 0, 0], ["Pt", "18f", 0.0119, 0.1423, 0.6628], ["Pt", "18f", 0.0654, 0.5618, 0.6692]], "relaxed_in": "r²SCAN", "starting_structure": "a calculated one from the Alexandria database"}, "ground_state": {"method": "r²SCAN", "program": "our DFT code", "energy_above_hull_meV_per_atom": 44, "magnetic_order": "ferromagnetic"}, "notes_on_the_results": {"notes": ["Within 1.5 eV of the Fermi level the density of states, per eV and atom and averaged over about 0.1 eV, is highest (1.81) at −1.35 eV. Within 1.5 eV of the Fermi level it is lowest (0.26) at +1.45 eV."]}, "run_times": {"this_property": ["Our DFT code, r²SCAN single point with density of states (19 atoms, 7×7×7 k-mesh, 12×12×12 k-mesh for the density of states, spin-polarised): 7.3 min on 16 vCPUs (Intel Xeon)."]}}